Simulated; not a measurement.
{"step": "Ru(chd)* → Ru(cyclo[CH2CHCHCHCHCH])* + H*", "abbreviations": {"chd": "1,3-cyclohexadiene, C6H8"}, "face": "RuAl(100)", "about": "Part of a network of reactions for the thermal atomic layer deposition of RuAl on itself. The slab was cut from the crystal at rev-vdW-DF2's lattice (a = 2.993 Å), and is 8.8 Å thick, with its lowest 57% of atoms held and Al outermost. In rev-vdW-DF2 it had the lowest surface energy of 8 endings of 5 low-index faces that aren't polar, each in its smallest cell, at chemical potentials midway between those of the film's equilibria with its two neighbouring solids. In rev-vdW-DF2's tests of this slab with Cl, CO and an adatom, a finer k-mesh than the energies' moved an energy of adsorption by up to 0.02 eV (0.9%), a wider cell (where the site was the same) by 0.02 eV (0.9%), and more held layers by 0.02 eV (1.2%), where the percentages are of those energies' mean size.", "method": "Plane-wave PAW DFT in our DFT code. rev-vdW-DF2 made the structures and vibrations, from starts that learned potentials proposed, and r²SCAN+rVV10, optB88-vdW and RPBE are single points on those structures. optB88-vdW is close kin to rev-vdW-DF2, so their agreement shows little, and RPBE has no dispersion, so it binds large fragments too weakly. A star marks what is adsorbed. Each fragment is alone in its cell on a clean face, where a film that grows is crowded and rough. Energies are electronic, with no zero-point energy unless they say so. The slab is Al48Ru36, with its lowest 48 atoms held, in a cell of 1.07 nm² by 27.5 Å, with a dipole correction. Its k-mesh is 2×2 shifted for structures and 3×3 for energies, which are extrapolated from a Gaussian smearing of 0.2 eV. Each energy had a search for lower electronic states. rev-vdW-DF2's also tested for a magnet, and the other methods have spin only where it found one. Wavenumbers are with the slab held still, so by the reduced mass the stretch of a bond to one of its atoms is too low, by up to about half where that atom is much the lighter. Reactants and products are each at their lowest found, and apart, from runs that aren't among those timed here. Atoms count as bonded within 1.22 times the sum of their covalent radii plus 0.1 Å, and hollows of different stacking aren't told apart.", "search": "The learned potential PET-MAD began 18 scans and 40 guesses with the bonds half made, and refined the lowest, which it also tried at 24 other places. Another learned potential climbed from 32 copies of the lowest tops. DFT tried 2 of the lowest paths, and a lower one may exist. Moves between sites and conformers are taken to be faster than the step. One calculator jumped between all these structures, which is the likely cause of any warning on its trajectory's energy.", "known_errors": ["Against 15 barriers of small molecules on Ru, Rh, Ir and NiAl, derived from measurements (three are those of functionals that match molecular beams, one of them RPBE), the mean absolute error was 0.41 eV (46% of the mean size) in rev-vdW-DF2, 0.50 (55%) in r²SCAN+rVV10, 0.35 (39%) in optB88-vdW and 0.16 (18%) in RPBE. On average rev-vdW-DF2 put the 7 from the gas 0.56 eV (77%) too low, the 5 splittings on the surface 0.29 eV (31%) too low and the 3 recombinations 0.28 eV (22%) too high. In rev-vdW-DF2, 29 differences between them of over 0.2 eV (0.87 on average) were 58% off, and 86% had the right sign. So rev-vdW-DF2 missed our pass mark (0.2 eV and 25%, with differences under 50% off and 85% right in sign). RPBE met it. Trends between faces are barely tested. No measured case had a halogen, a precursor or a large ligand, or was on Mo or a silicide.", "In all 26 whole reactions that were checked against tabulated enthalpies (of metal halides, carbonyls and RuO₄), all four methods put the way from the gaseous precursor to the film too far uphill, by a mean 1.6 to 1.9 eV a molecule (47% to 57% of the mean size). Their spread doesn't show this error, and how it's shared among the steps is unknown.", "A random 162 steps were searched again on PET-MAD alone, about three times as hard and from another seed. In rev-vdW-DF2 its top was over 0.1 eV lower (about 14% of a typical barrier) in 24, and that much higher in 11. Only 10 of the lower ones were converged saddles that lead to the products, and those were at most 0.5 eV lower.", "As a test of the program alone, VASP made r²SCAN+rVV10 single points on the same structures for 1099 steps of smaller fragments without spin. Its barriers differed from our DFT code's by a mean 0.004 eV (0.6% of their mean size), and by at most 0.03."], "outcome": "The top is a saddle that was converged on DFT's forces, with a negative curvature along its mode. DFT relaxations from its two sides gave the structures before and after it. Those could stop at 0.05 eV/Å, so either may be a shelf and no true minimum.", "top_above_the_reactants_eV": {"rev-vdW-DF2": 0.57, "r²SCAN+rVV10": 0.59, "optB88-vdW": 0.63, "RPBE": 0.54, "range": "0.09 eV, 15% of their mean size (0.06 eV without RPBE)"}, "reaction_energy_eV": {"rev-vdW-DF2": 0.25, "r²SCAN+rVV10": 0.45, "optB88-vdW": 0.2, "RPBE": 0.24, "range": "0.25 eV, 88% of their mean size (0.25 eV without RPBE)", "signs": "agree"}, "rates": {"about": "By transition-state theory, at kT/h over the highest in free energy of the top and the two sides, with no tunnelling, diffusion or count of equivalent paths. Where two fragments meet, a constant is per site, and is to be multiplied by both coverages. The adsorbate's atoms vibrate harmonically on a rigid slab, with imaginary modes and those under 50 cm⁻¹ raised to that, which understates the entropy of what is loosely bound.", "°C": [200, 300, 400], "forward": {"rev-vdW-DF2_zero_point_change_to_the_top_eV": -0.13, "rev-vdW-DF2_prefactor_over_the_top_at_300_°C_per_s": "6.6e+12", "log10_rate_constant_per_s": {"rev-vdW-DF2": [8.1, 9.0, 9.6], "r²SCAN+rVV10": [7.9, 8.8, 9.5], "optB88-vdW": [7.5, 8.4, 9.1], "RPBE": [8.4, 9.3, 9.8], "range": [0.9, 0.9, 0.7], "range_without_RPBE": [0.6, 0.6, 0.5]}}, "backward": {"rev-vdW-DF2_zero_point_change_to_the_top_eV": 0.02, "rev-vdW-DF2_prefactor_over_the_top_at_300_°C_per_s": "5.2e+12", "log10_rate_constant_per_s": {"rev-vdW-DF2": [9.1, 9.8, 10.2], "r²SCAN+rVV10": [11.0, 11.3, 11.6], "optB88-vdW": [7.9, 8.8, 9.4], "RPBE": [9.4, 9.9, 10.4], "range": [3.1, 2.5, 2.2], "range_without_RPBE": [3.1, 2.5, 2.2]}}}, "in_rev-vdW-DF2": {"apart": {"Ru(chd)*": "Ru to 4 Al and 1 Ru", "Ru(cyclo[CH2CHCHCHCHCH])*": "Ru to 4 Al and 1 Ru", "H*": "H to 1 Al"}, "along_the_path": {"before": {"eV_against_the_top_on_the_structures_mesh": -0.58, "parting_C8–H9_Å": 1.1, "bonded": "Ru to 4 Al and 1 Ru"}, "top": {"eV_against_the_top_on_the_structures_mesh": 0.0, "parting_C8–H9_Å": 1.45, "bonded": "Ru to 4 Al and 1 Ru"}, "after": {"eV_against_the_top_on_the_structures_mesh": -0.77, "parting_C8–H9_Å": 2.73, "bonded": "Ru to 4 Al and 1 Ru; H to 1 Al"}}, "at_the_top": {"bonds_to_the_slab_Å": {"Ru1–Al(s)": [2.56, 2.57, 2.58, 2.58], "Ru1–Ru(s)": [3.06]}, "own_bonds_Å": {"Ru1–C2": 2.27, "Ru1–C4": 2.27, "C2–C4": 1.43, "Ru1–C6": 2.19, "C4–C6": 1.42, "Ru1–C8": 2.25, "C6–C8": 1.46, "Ru1–H9": 1.72, "C8–C11": 1.52, "Ru1–C14": 2.32, "C2–C14": 1.41, "C11–C14": 1.52}, "bader_charge_e": -1.61, "bader_charges_e": {"Ru1": -1.32, "C2": -0.09, "C4": -0.1, "C6": -0.1, "C8": -0.06, "C11": 0.08, "C14": -0.1}, "work_function_eV": {"clean": 3.36, "with_it": 3.2}, "d_band_centre_of_the_bonded_atoms_when_clean_eV": -1.24, "largest_move_of_a_slab_atom_Å": 0.15, "wavenumbers_cm-1": "741i 49 54 58 127 132 141 251 293 335 375 447 539 549 604 747 769 806 862 867 873 908 927 975 1024 1049 1087 1109 1117 1166 1271 1296 1353 1387 1419 1432 1465 1756 2862 2986 3004 3047 3066 3077 3090", "structure_Å": "Ru1 0.00 0.00 1.68; C2 -0.96 1.32 3.25; H3 -1.60 2.17 2.98; C4 -1.54 0.01 3.35; H5 -2.62 -0.13 3.29; C6 -0.66 -1.11 3.46; H7 -1.06 -2.12 3.44; C8 0.77 -0.87 3.60; H9 1.41 -0.74 2.31; H10 1.36 -1.76 3.86; C11 1.18 0.45 4.23; H12 0.94 0.50 5.32; H13 2.27 0.60 4.12; C14 0.43 1.48 3.41; H15 0.86 2.48 3.28; Ru(s) 0.00 -0.01 -1.38; Al(s) 0.37 -2.00 0.11; Al(s) -0.41 1.98 0.08; Al(s) 1.99 0.41 0.13; Al(s) -2.00 -0.41 0.10"}}, "run_times": ["a search for a fragment's poses with the learned potential PET-MAD (99 atoms): 630 s on 16 vCPUs (AMD EPYC).", "a search for a step's saddles with the learned potential PET-MAD (99 atoms): 1,566 s on 16 vCPUs (AMD EPYC).", "rev-vdW-DF2 search for a saddle and its ends in our DFT code, with the learned potential PET-MAD choosing the steps, 2 runs (99 atoms): 875 to 886 s each on 16 vCPUs (AMD EPYC).", "rev-vdW-DF2 relaxation of a slab in our DFT code (84 atoms): 28 s on 16 vCPUs (AMD EPYC).", "rev-vdW-DF2 single point on a slab in our DFT code, with a search for lower electronic states, 3 runs (84 to 99 atoms): 16 to 319 s each on 16 vCPUs (AMD EPYC).", "r²SCAN+rVV10 single point on a slab in our DFT code, with a search for lower electronic states, 2 runs (84 to 99 atoms): 105 to 152 s each on 16 vCPUs (AMD EPYC).", "optB88-vdW single point on a slab in our DFT code, with a search for lower electronic states, 2 runs (84 to 99 atoms): 30 to 61 s each on 16 vCPUs (AMD EPYC).", "RPBE single point on a slab in our DFT code, with a search for lower electronic states, 2 runs (84 to 99 atoms): 25 to 46 s each on 16 vCPUs (AMD EPYC).", "searches for saddles and their ends with a learned potential, and not DFT (99 atoms): 10 s on one shared H100.", "rev-vdW-DF2 force constants of an adsorbate by finite differences in our DFT code, 3 runs (99 atoms): 487 to 592 s each on 16 vCPUs (AMD EPYC)."]}